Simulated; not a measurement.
{"series": "Ions by the loss of S from WSₙ, in the gas", "what_changes": "the number of S ligands, n", "about": "These values are gathered from the members' own records, and the series may have further members that aren't given here. A pair of members is compared in the methods that have both. The methods disagree on it if two put it in opposite orders, each by more than any stated margin, and it's otherwise too close to tell if one is within that margin. Signs are counted likewise. A percentage is null where the mean size is within the margin. Agreement between methods doesn't show that they're right.", "quantities": [{"quantity": "the threshold at 0 K of dissociative attachment, with the electron on what is lost, in eV", "methods_and_checks": ["A threshold is the least energy that an electron has to bring for the parts at rest, with no barrier or resonance calculated, and a negative one means that the step gives out energy. Single points in PySCF, in a triple-zeta basis with diffuse functions (quadruple zeta for CCSD(T)), on ωB97X-D3(BJ) structures, with a shared spin–orbit shift and, unless the value is vertical, zero-point energy. A member may never have been made. Each ion has the lowest form that any start reached. Other isomers weren't searched for, and may lie lower. Thresholds of attachment aren't checked against measurements."], "members": [{"member": "e⁻ + WS → W + S⁻", "note": "The methods disagree on the spin of WS: the quintet is lower in PBE0-D3(BJ) and r²SCAN-D4, by up to 0.31 eV. The relaxed WS is taken as the triplet in every method. The methods disagree on the spin of WS: the singlet is lower in r²SCAN-D4, by up to 0.03 eV. The relaxed WS is taken as the triplet in every method. Its own record has more doubts.", "ωB97M-V": 2.97, "PBE0-D3(BJ)": 2.66, "r²SCAN-D4": 2.6, "B2GP-PLYP-D3(BJ)": 3.35, "CCSD(T)": 3.12}, {"member": "e⁻ + WS2 → WS + S⁻", "note": "The methods disagree on the spin of WS: the quintet is lower in PBE0-D3(BJ) and r²SCAN-D4, by up to 0.31 eV. The relaxed WS is taken as the triplet in every method. The methods disagree on the spin of WS: the singlet is lower in r²SCAN-D4, by up to 0.03 eV. The relaxed WS is taken as the triplet in every method. Its own record has more doubts.", "ωB97M-V": 2.87, "PBE0-D3(BJ)": 3.31, "r²SCAN-D4": 3.63, "B2GP-PLYP-D3(BJ)": 3.35, "CCSD(T)": 3.02}, {"member": "e⁻ + WS3 → WS2 + S⁻", "note": "The singlet of WS2 lies too close to its triplet to be sure of its spin.", "ωB97M-V": 2.48, "PBE0-D3(BJ)": 2.66, "r²SCAN-D4": 2.72, "B2GP-PLYP-D3(BJ)": 3.15, "CCSD(T)": 2.79}], "agreement": {"margin": 0.05, "all methods": {"on_each_member's_sign": {"agree": 3, "disagree": 0}, "on_each_pair's_order": {"agree": 1, "disagree": 2}}, "PBE0-D3(BJ) against ωB97M-V": {"on_each_member's_sign": {"agree": 3, "disagree": 0}, "on_each_pair's_order": {"agree": 1, "disagree": 1, "too_close_to_tell": 1}, "mean_difference": 0.103, "mean_absolute_difference_as_percent_of_the_mean_size": 11.2, "mean_absolute_difference_in_changes_between_members_as_percent_of_their_mean_size": 153.1}, "r²SCAN-D4 against ωB97M-V": {"on_each_member's_sign": {"agree": 3, "disagree": 0}, "on_each_pair's_order": {"agree": 1, "disagree": 2}, "mean_difference": 0.21, "mean_absolute_difference_as_percent_of_the_mean_size": 16.5, "mean_absolute_difference_in_changes_between_members_as_percent_of_their_mean_size": 230.6}, "B2GP-PLYP-D3(BJ) against ωB97M-V": {"on_each_member's_sign": {"agree": 3, "disagree": 0}, "on_each_pair's_order": {"agree": 2, "disagree": 0, "too_close_to_tell": 1}, "mean_difference": 0.51, "mean_absolute_difference_as_percent_of_the_mean_size": 18.4, "mean_absolute_difference_in_changes_between_members_as_percent_of_their_mean_size": 59.2}, "CCSD(T) against ωB97M-V": {"on_each_member's_sign": {"agree": 3, "disagree": 0}, "on_each_pair's_order": {"agree": 3, "disagree": 0}, "mean_difference": 0.203, "mean_absolute_difference_as_percent_of_the_mean_size": 7.3, "mean_absolute_difference_in_changes_between_members_as_percent_of_their_mean_size": 32.7}}}, {"quantity": "the threshold at 0 K of dissociative ionisation, in eV", "methods_and_checks": ["A threshold is the least energy that an electron has to bring for the parts at rest, with no barrier or resonance calculated, and a negative one means that the step gives out energy. Single points in PySCF, in a triple-zeta basis with diffuse functions (quadruple zeta for CCSD(T)), on ωB97X-D3(BJ) structures, with a shared spin–orbit shift and, unless the value is vertical, zero-point energy. A member may never have been made. Each ion has the lowest form that any start reached. Other isomers weren't searched for, and may lie lower. The check that follows covers only the members that are marked as within it. On 16 measured thresholds of dissociative ionisation (of halomethanes, three hydrides and three carbonyls), ωB97M-V is off by a mean of 0.25 eV (2.1%), which passes the limit of 3% that was set beforehand, as do its trends."], "members": [{"member": "e⁻ + WS → W⁺ + S + 2 e⁻", "note": "The methods disagree on the spin of WS: the quintet is lower in PBE0-D3(BJ) and r²SCAN-D4, by up to 0.31 eV. The relaxed WS is taken as the triplet in every method. The methods disagree on the spin of WS: the singlet is lower in r²SCAN-D4, by up to 0.03 eV. The relaxed WS is taken as the triplet in every method. Its own record has more doubts.", "ωB97M-V": 12.67, "PBE0-D3(BJ)": 12.54, "r²SCAN-D4": 12.65, "B2GP-PLYP-D3(BJ)": 12.88, "CCSD(T)": 12.78}, {"member": "e⁻ + WS2 → WS⁺ + S + 2 e⁻", "note": "The singlet of WS2 lies too close to its triplet to be sure of its spin. In the reference determinant of B2GP-PLYP-D3(BJ), WS⁺ is a mixture of spins (⟨S²⟩ is 4.07, against 3.75 for a pure quartet), which makes B2GP-PLYP-D3(BJ) less sure.", "ωB97M-V": 12.63, "PBE0-D3(BJ)": 12.68, "r²SCAN-D4": 12.91, "B2GP-PLYP-D3(BJ)": 12.88, "CCSD(T)": 12.6}, {"member": "e⁻ + WS3 → WS2⁺ + S + 2 e⁻", "note": "In the reference determinant of B2GP-PLYP-D3(BJ), WS2⁺ is a mixture of spins (⟨S²⟩ is 1.10, against 0.75 for a pure doublet), which makes B2GP-PLYP-D3(BJ) less sure.", "ωB97M-V": 12.71, "PBE0-D3(BJ)": 12.81, "r²SCAN-D4": 12.94, "B2GP-PLYP-D3(BJ)": 13.16, "CCSD(T)": 12.74}], "agreement": {"margin": 0.05, "all methods": {"on_each_member's_sign": {"agree": 3, "disagree": 0}, "on_each_pair's_order": {"agree": 0, "disagree": 1, "too_close_to_tell": 2}}, "PBE0-D3(BJ) against ωB97M-V": {"on_each_member's_sign": {"agree": 3, "disagree": 0}, "on_each_pair's_order": {"agree": 1, "disagree": 0, "too_close_to_tell": 2}, "mean_difference": 0.00667, "mean_absolute_difference_as_percent_of_the_mean_size": 0.7, "mean_absolute_difference_in_changes_between_members_as_percent_of_their_mean_size": 287.5}, "r²SCAN-D4 against ωB97M-V": {"on_each_member's_sign": {"agree": 3, "disagree": 0}, "on_each_pair's_order": {"agree": 0, "disagree": 0, "too_close_to_tell": 3}, "mean_difference": 0.163, "mean_absolute_difference_as_percent_of_the_mean_size": 1.4, "mean_absolute_difference_in_changes_between_members_as_percent_of_their_mean_size": 375.0}, "B2GP-PLYP-D3(BJ) against ωB97M-V": {"on_each_member's_sign": {"agree": 3, "disagree": 0}, "on_each_pair's_order": {"agree": 1, "disagree": 0, "too_close_to_tell": 2}, "mean_difference": 0.303, "mean_absolute_difference_as_percent_of_the_mean_size": 2.4, "mean_absolute_difference_in_changes_between_members_as_percent_of_their_mean_size": 300.0}, "CCSD(T) against ωB97M-V": {"on_each_member's_sign": {"agree": 3, "disagree": 0}, "on_each_pair's_order": {"agree": 1, "disagree": 0, "too_close_to_tell": 2}, "mean_difference": 0.0367, "mean_absolute_difference_as_percent_of_the_mean_size": 0.4, "mean_absolute_difference_in_changes_between_members_as_percent_of_their_mean_size": 175.0}}}, {"quantity": "the threshold at 0 K of dissociative attachment, with the electron on what remains, in eV", "methods_and_checks": ["A threshold is the least energy that an electron has to bring for the parts at rest, with no barrier or resonance calculated, and a negative one means that the step gives out energy. Single points in PySCF, in a triple-zeta basis with diffuse functions (quadruple zeta for CCSD(T)), on ωB97X-D3(BJ) structures, with a shared spin–orbit shift and, unless the value is vertical, zero-point energy. A member may never have been made. Each ion has the lowest form that any start reached. Other isomers weren't searched for, and may lie lower. Thresholds of attachment aren't checked against measurements."], "members": [{"member": "e⁻ + WS → W⁻ + S", "note": "The methods disagree on the spin of WS: the quintet is lower in PBE0-D3(BJ) and r²SCAN-D4, by up to 0.31 eV. The relaxed WS is taken as the triplet in every method. The methods disagree on the spin of WS: the singlet is lower in r²SCAN-D4, by up to 0.03 eV. The relaxed WS is taken as the triplet in every method. Its own record has more doubts.", "ωB97M-V": 4.04, "PBE0-D3(BJ)": 3.97, "r²SCAN-D4": 4.04, "B2GP-PLYP-D3(BJ)": 4.35, "CCSD(T)": 4.05}, {"member": "e⁻ + WS2 → WS⁻ + S", "note": "The methods disagree on the spin of WS⁻: the sextet is lower in PBE0-D3(BJ) and r²SCAN-D4, by up to 0.14 eV. The relaxed WS⁻ is taken as the quartet in every method. The singlet of WS2 lies too close to its triplet to be sure of its spin. Its own record has more doubts.", "ωB97M-V": 3.4, "PBE0-D3(BJ)": 3.75, "r²SCAN-D4": 4.04, "B2GP-PLYP-D3(BJ)": 3.96, "CCSD(T)": 3.53}, {"member": "e⁻ + WS3 → WS2⁻ + S", "note": "CCSD(T) is unsure, since its triples move it by 0.76 eV for this value.", "ωB97M-V": 2.01, "PBE0-D3(BJ)": 2.22, "r²SCAN-D4": 2.44, "B2GP-PLYP-D3(BJ)": 2.86, "CCSD(T)": 2.32}], "agreement": {"margin": 0.05, "all methods": {"on_each_member's_sign": {"agree": 3, "disagree": 0}, "on_each_pair's_order": {"agree": 2, "disagree": 0, "too_close_to_tell": 1}}, "PBE0-D3(BJ) against ωB97M-V": {"on_each_member's_sign": {"agree": 3, "disagree": 0}, "on_each_pair's_order": {"agree": 3, "disagree": 0}, "mean_difference": 0.163, "mean_absolute_difference_as_percent_of_the_mean_size": 6.7, "mean_absolute_difference_in_changes_between_members_as_percent_of_their_mean_size": 20.7}, "r²SCAN-D4 against ωB97M-V": {"on_each_member's_sign": {"agree": 3, "disagree": 0}, "on_each_pair's_order": {"agree": 2, "disagree": 0, "too_close_to_tell": 1}, "mean_difference": 0.357, "mean_absolute_difference_as_percent_of_the_mean_size": 11.3, "mean_absolute_difference_in_changes_between_members_as_percent_of_their_mean_size": 31.5}, "B2GP-PLYP-D3(BJ) against ωB97M-V": {"on_each_member's_sign": {"agree": 3, "disagree": 0}, "on_each_pair's_order": {"agree": 3, "disagree": 0}, "mean_difference": 0.573, "mean_absolute_difference_as_percent_of_the_mean_size": 18.2, "mean_absolute_difference_in_changes_between_members_as_percent_of_their_mean_size": 26.6}, "CCSD(T) against ωB97M-V": {"on_each_member's_sign": {"agree": 3, "disagree": 0}, "on_each_pair's_order": {"agree": 3, "disagree": 0}, "mean_difference": 0.15, "mean_absolute_difference_as_percent_of_the_mean_size": 4.8, "mean_absolute_difference_in_changes_between_members_as_percent_of_their_mean_size": 14.8}}}]}